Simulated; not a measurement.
{"formula": "Pb4MgTiNb2O12", "space_group": "Pmm2", "property": "Bader charges", "method": {"name": "r²SCAN, with Bader's analysis of the density", "program": "our DFT code", "known_error": "In our tests on over 100 crystals, our DFT code's and VASP's mean charges of an element differed by 0.01 e in the median, and by about 0.3 e at most, in perchlorates, where our DFT code's match a calculation with all the electrons."}, "notes": ["Sites are numbered by element in the order of the structure's list, and are given only where an element's atoms differ by 0.05 e or more.", "A Bader charge is not an oxidation state: in a salt it's usually smaller, and in an alloy it also counts how the atoms share the space.", "Our own script averages the atoms' charges, and gives any maximum of the density on a bond between two like atoms of a non-metal or metalloid to those atoms.", "The values leave out spin–orbit coupling.", "The remaining notes are on the crystal's structure and ground state.", "The gap in r²SCAN is typically 20 to 30% too narrow, by our tests."], "structure": {"cell": {"a": 5.718, "b": 7.947, "c": 5.818}, "sites": [["Pb", "2g", 0, 0.2451, 0], ["Pb", "2h", 0.5, 0.2304, 0.4947], ["Mg", "1a", 0, 0, 0.4502], ["Ti", "1d", 0.5, 0.5, 0.9716], ["Nb", "1b", 0, 0.5, 0.4716], ["Nb", "1c", 0.5, 0, 0.947], ["O", "2e", 0.248, 0, 0.1648], ["O", "2e", 0.2705, 0, 0.6753], ["O", "2f", 0.2497, 0.5, 0.165], ["O", "2f", 0.2534, 0.5, 0.675], ["O", "2g", 0, 0.26, 0.4023], ["O", "2h", 0.5, 0.2539, 0.9184]], "relaxed_in": "r²SCAN", "starting_structure": "a calculated one from the Materials Project"}, "values": {"mean_charges_e": {"Pb": 1.42, "Mg": 1.77, "Ti": 2.32, "Nb": 2.82, "O": -1.28}, "charges_of_unlike_sites_e": {"O1": -1.29, "O2": -1.36, "O3": -1.23, "O4": -1.23, "O5": -1.31, "O6": -1.28}, "mean_basin_volumes_Å3": {"Pb": 19.9, "Mg": 4.6, "Ti": 7.1, "Nb": 9.0, "O": 12.9}}, "ground_state": {"method": "r²SCAN", "program": "our DFT code", "energy_above_hull_meV_per_atom": 19, "magnetic_order": "none"}, "notes_on_the_results": {"notes": ["The remaining notes are on the crystal's structure and ground state.", "Another structure of this formula, one from the Materials Project in space group Cc, lies 6 meV per atom below the crystal."]}, "run_times": {"this_property": ["Our DFT code, r²SCAN single point with Bader charges (20 atoms, 150 k-points): 89 s on 4 vCPUs (Intel Xeon)."]}}